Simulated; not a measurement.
{"formula": "Y4Pd3Pt", "space_group": "Pmm2", "property": "optical response and colour of a metal", "method": {"name": "r²SCAN", "program": "dft", "known_error": "In our tests on 21 metals, its reflectance near 633 nm missed the measured one by 4 percentage points in the median, but by 19 to 28 in copper, TiN and AuAl₂, and in an earlier test by 38 in VN."}, "notes": ["The spectrum is that of independent particles, without local fields or spin–orbit coupling. The free electrons' damping isn't calculated, but taken as 0.1 eV. The transitions between bands are smeared by 0.1 eV, and their lifetimes, which would smooth peaks and dips, are left out.", "A reflectance is a flat surface's at normal incidence, and the colour is that of its mirror reflection in daylight. They and ε are means over polarisations. The film is free-standing and has that mean ε, and the sunlight is AM1.5G. The sphere is far smaller than the wavelength, and a value for a range is a mean over photon energy.", "The lowest plasmon is taken as the first energy at which ε₁ rises through zero with an ε₂ under 2, or under 5 if that zero is sharp. The strongest peak of energy loss can lie far higher. Over 8 eV ε₁ often grazes zero, so the plasmon can be many eV wide, and another zero could have counted. Its energy hasn't been tested against measurement."], "structure": {"cell": {"a": 3.757, "b": 4.53, "c": 10.465}, "sites": [["Y", "1a", 0, 0, 0], ["Y", "1b", 0, 0.5, 0.2718], ["Y", "1c", 0.5, 0, 0.5001], ["Y", "1d", 0.5, 0.5, 0.7774], ["Pd", "1a", 0, 0, 0.7209], ["Pd", "1b", 0, 0.5, 0.5522], ["Pd", "1c", 0.5, 0, 0.225], ["Pt", "1d", 0.5, 0.5, 0.0516]], "relaxed_in": "r²SCAN", "starting_structure": "a calculated one from the Alexandria database"}, "values": {"unscreened_plasma_energy_of_free_electrons_eV": 4.45, "least_unscreened_plasma_energy_over_polarisations_eV": 3.16, "polarisation_of_plasmon_and_onset": "along b", "lowest_plasmon_eV": 11.6, "interband_onset_eV": null, "reflectance_percent": {"450 nm": 45, "550 nm": 49, "633 nm": 52, "650 nm": 53}, "permittivity_at_633_nm": {"ε1": -2.3, "ε2": 14}, "interband_ε2": {"0.5 eV": 25, "0.75 eV": 32, "1 eV": 24, "1.25 eV": 21, "1.5 eV": 18, "2 eV": 14, "3 eV": 9.6, "5 eV": 7.1}, "plasmonic_quality_−ε1/ε2_at_633_nm": 0.16, "colour_CIELAB": {"L*": 75, "a*": 1, "b*": 4, "C*": 4}, "sunlight_absorbed_by_an_opaque_piece_percent": 44, "daylight_through_a_10_nm_film_percent": 32, "width_of_hyperbolic_range_eV": 0.0, "absorption_of_a_small_sphere_in_water_um2_per_um3": {"400 to 700 nm": 21, "700 to 1350 nm": 7.2}, "mean_interband_ε2_from_800_to_2500_nm": 24}, "ground_state": {"method": "r²SCAN", "program": "dft", "energy_above_hull_meV_per_atom": 2, "magnetic_order": "none"}, "notes_on_the_results": {"notes": ["The free electrons' plasma energy is 4.45 eV (4.6 along a, 5.3 along b and 3.2 along c). The plasmon is given for light polarised along b, where the crystal conducts best. That polarisation's ε₁ first rises through zero at 2.34 eV, but with an ε₂ of 8.9 that is too damped to count as a plasmon. The lowest zero that is sharp, or has little loss, is the plasmon at 11.60 eV.", "For light polarised along b, the ε₂ of the transitions between bands is already over 1 at 0.3 eV, the lowest energy that is looked at, so no onset is given. A clear window, in which it stays under 1 just above the plasmon, is looked for only where the plasmon lies under 5 eV.", "At 633 nm, by axis, ε is −5.2 + 16i along a, −1.9 + 12i along b and 0.21 + 16i along c. Depending on the polarisation, it reflects 57% along a, 49% along b and 49% along c, a contrast of 8 points.", "The absorption of a small sphere of it in water has no strong, clear peak between 0.5 and 5 eV, but rises to 69 μm² per μm³ by 5 eV. The sphere's plasmon needs ε₁ near −3.5 and a small ε₂.", "From 2.35 eV to 3.44 eV, ε₁ is negative for one polarisation and positive for another, and that is the widest of several such stretches. But to count as hyperbolic it has to be larger in size than ε₂ in both, and no such range is 0.05 eV wide. Within that stretch it comes nearest at 2.88 eV, where ε is −3.1 + 9.5i along a, 2.7 + 9.7i along b and −0.75 + 9.9i along c."]}, "run_times": {"this_property": ["r²SCAN single point with independent-particle optics (8 atoms, 336 k-points, 168-point k-mesh for the optics, 153 bands, k·p interpolation between the k-points): 1.9 min on 4 vCPUs (AMD EPYC)."]}}